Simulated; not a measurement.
{"formula": "SrHfSi2O7", "space_group": "C2", "property": "large polarons", "method": {"name": "r²SCAN, by Fröhlich's model and Feynman's solution of it, from the band masses, the Born charges and the vibrations at Γ", "program": "dft", "known_error": "In our tests on six simple semiconductors and halides, the electrons' coupling lay within 20% of the value that follows from measurements in five (listed by Devreese, arXiv:cond-mat/0004497) and was half of it in CuCl (whose measured phonon we took from memory), and holes, edges of d or f bands and compounds of Pb, Bi or Po weren't tested."}, "notes": ["Spin–orbit coupling is left out. Where an edge is made of the levels of Hf, other than s levels, it can change that carrier's mass severalfold, and the other values change with the mass.", "Masses are in electron masses, at the polar phonons' energy from each band edge, and α is the Fröhlich coupling. The model leaves out short-range forces, which can trap a carrier whatever its α.", "Here k is in the reciprocal vectors of the cell that is given.", "The remaining notes are on the crystal's structure and ground state.", "The gap in r²SCAN is typically 20 to 30% too narrow, by our tests."], "values": {"electron_frohlich_coupling": 2.7, "electron_polaron_binding_meV": 168, "electron_polaron_mass_m_e": 0.91, "hole_frohlich_coupling": 6.75, "hole_polaron_binding_meV": null, "hole_polaron_mass_m_e": null, "mean_longitudinal_polar_phonon_meV": 60}, "structure": {"cell": {"a": 7.023, "b": 8.707, "c": 4.674, "beta": 100.18}, "sites": [["Sr", "2a", 0, 0, 0], ["Hf", "2a", 0, 0.5993, 0], ["Si", "4c", 0.2095, 0.2749, 0.4256], ["O", "2b", 0, 0.2101, 0.5], ["O", "4c", 0.1361, 0.7794, 0.276], ["O", "4c", 0.1737, 0.436, 0.2461], ["O", "4c", 0.2218, 0.6428, 0.7806]], "relaxed_in": "r²SCAN", "starting_structure": "a calculated one from the Open Quantum Materials Database"}, "ground_state": {"method": "r²SCAN", "program": "dft", "energy_above_hull_meV_per_atom": 26, "magnetic_order": "none"}, "notes_on_the_results": {"notes": ["ε∞ is 3.12 and ε₀ is 11.1, and 1/ε∞ − 1/ε₀, as a mean over directions, is 0.227. The longitudinal polar modes that screen most lie between 27 and 132 meV. One mean stands for them only roughly.", "Electrons, at Γ: the conductivity mass is 0.52, and α uses ⟨√m⟩² = 0.53. Summed over the polar modes, α is 2.70, and with a mean phonon of 60 meV the length √(ħ/2mω) is 11.0 Å. The polaron is bound by 168 meV, and its mass is 0.91.", "Holes, at Γ: the conductivity mass is 3.1, and α uses ⟨√m⟩² = 3.5. Summed over the polar modes, α is 6.75, and with a mean phonon of 61 meV the length √(ħ/2mω) is 4.2 Å. The polaron is bound by 474 meV, and its mass is 120. With the band's anisotropy, the coupling is taken to add to the polaron's mass as α = 8.32 would in a round band. By direction and band, the masses run from about 1.6 to 7.4 or more, so one mass stands for them only roughly. The polaron's binding and mass count as no value, since so strongly coupled a carrier may well trap itself and hop, which a large polaron's model doesn't describe. Another valley at a point near k = (0.04, 0, 0.44), 0.06 eV further from the gap, is left out.", "The remaining notes are on the crystal's structure and ground state.", "The crystal lies 26 meV per atom above another structure of this formula, one from OQMD in space group P2_1/c."]}, "run_times": {"this_property": ["r²SCAN DFPT Γ-point phonons, permittivity and Born charges with their ground state (11 atoms, 75 k-points, further k-points of its own for the field's response): 23 s on 16 vCPUs (Intel Xeon).", "r²SCAN single point with band energies, 5 runs (11 atoms, 75 k-points): from 11 s (bands at 5 k-points) to 34 s (bands at 105 k-points) on 4 vCPUs (Intel Xeon), summing to 90 s.", "Together these used 12 vCPU-minutes."]}}